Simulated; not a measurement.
{"molecule": "TaCl4(NH2)", "what": "The cross section and rate for the ionisation of amidotetrachlorotantalum by electrons, with its polarisability, in the gas", "formula": "H2Cl4NTa", "ligands": {"NH2": "amido"}, "about": "Each species is calculated as one molecule in vacuum, in its lowest form found. Molecules are chosen to fill series, and some have never been made.", "series": ["The ions of MCl4(NH2), in the gas", "The ions of TaCl4X, in the gas", "The ions of TaClₙ(NH2), in the gas", "The ions of TaCl₅₋ₙ(NH2)ₙ, in the gas"], "method": {"structure": "The lowest form found of the neutral, a singlet, from starts that the learned potential OrbMol-v2 proposed. It was relaxed in ωB97X-D3(BJ), in PySCF.", "cross_section": "The binary-encounter-Bethe (BEB) model of Kim and Rudd (Phys. Rev. A 50, 3954), a formula with no fitted constant, on the binding and kinetic energies of Hartree–Fock orbitals from PySCF 2.15.1. Those are in def2-TZVP. The level with the largest share (93%) of the orbital that ωB97X-D3(BJ)'s ion lacks is moved to ωB97M-V's vertical ionisation energy, as is any that lies above that, and the others keep Hartree–Fock's energies, which are often too deep. The rates depend strongly on those levels, so they're rougher than the peak. It's the total over all the ions that a collision gives, but leaves out excitation followed by autoionisation. Orbitals of like energies are listed together. Atoms beyond Ne have that basis uncontracted, and SBKJC core potentials, after Huo and Kim (Chem. Phys. Lett. 319, 576). Ionisation from those cores is left out.", "on_G₀W₀'s_levels": "The same sum, on ωB97X-D3(BJ)'s orbitals in that basis, with their binding energies from PySCF's G₀W₀ (density-fitted, by analytic continuation), and with no level moved. Each estimates a band of the photoelectron spectrum, without spin–orbit coupling, though beyond about 20 eV a real band often breaks up into satellites. Levels that DFT puts deeper than 40 eV only keep DFT's energies, and are marked so. A level's make-up is Löwdin's, in the free atoms' orbitals.", "dipole_and_polarisability": "ωB97M-V without its VV10 term, in PySCF, with all electrons in x2c-TZVPPall and diffuse functions. The polarisability is the electronic part alone, from the dipole in small static fields."}, "checks_against_measurements": ["On 1 measured peak cross section of a transition metal's compound, BEB on Hartree–Fock's levels is off by 0.30 Å² (2.0%), but that is too few to judge. BEB on G₀W₀'s levels is off by 9.7%.", "The rates, and the cross sections away from the peak, aren't checked.", "On 23 measured first photoelectron bands of transition metals' compounds (mostly closed shells), G₀W₀ is off by a mean of 0.25 eV (2.6%) and at most 0.7 eV, which passes the limit of 5% that was set beforehand. Their deeper levels aren't checked.", "On 16 measured polarisabilities (of hydrides, halides, three metallocenes and OsO4), ωB97M-V is off by a mean of 0.31 Å³ (3.6%), which passes the limit of 6% that was set beforehand, as do its trends. It had no case like this one, so this counts as unchecked."], "vertical_ionisation_energy_eV": {"ωB97M-V": 10.7, "PBE0-D3(BJ)": 10.41, "r²SCAN-D4": 10.21, "B2GP-PLYP-D3(BJ)": 10.65, "CCSD(T)": 10.73}, "Hartree–Fock_orbitals_[binding_eV,kinetic_eV,electrons]": [[12.0, 34.5, 2, "moved to the ionisation energy"], [12.3, 25.3, 4], [12.8, 24.9, 4], [13.4, 26.6, 2], [13.9, 23.2, 4], [14.4, 22.4, 2], [14.8, 20.9, 2], [15.3, 27.5, 4], [15.9, 25.2, 2], [17.1, 39.9, 2], [19.4, 34.8, 2], [29.6, 16.1, 6], [30.2, 17.0, 2], [31.7, 48.8, 2], [53.4, 46.6, 6], [92.4, 36.2, 2], [424.3, 601.8, 2]], "BEB_cross_section_Å²": {"12 eV": 0.14, "15 eV": 1.66, "20 eV": 6.03, "30 eV": 12.0, "50 eV": 16.8, "70 eV": 17.9, "100 eV": 17.4, "200 eV": 13.7, "500 eV": 7.99, "1000 eV": 4.83}, "its_peak": {"eV": 74, "Å²": 17.9}, "BEB_rate_coefficient_for_Maxwellian_electrons_m³_per_s": {"kT = 2 eV": {"value": 2.4e-16, "with_the_methods'_highest_and_lowest_ionisation_energies": [2.3e-16, 2.6e-16]}, "kT = 3 eV": {"value": 2.5e-15, "with_the_methods'_highest_and_lowest_ionisation_energies": [2.5e-15, 2.7e-15]}, "kT = 5 eV": {"value": 2e-14, "with_the_methods'_highest_and_lowest_ionisation_energies": [2e-14, 2.1e-14]}, "kT = 10 eV": {"value": 1.2e-13, "with_the_methods'_highest_and_lowest_ionisation_energies": [1.2e-13, 1.2e-13]}}, "on_G₀W₀'s_levels": {"G₀W₀_levels_[binding_eV,kinetic_eV,electrons,make-up]": [[11.0, 35.9, 2, "57% N 2p, 40% Cl 3p"], [11.4, 25.7, 4, "100% Cl 3p"], [11.8, 25.2, 4, "94% Cl 3p"], [12.4, 27.3, 2, "88% Cl 3p"], [12.8, 23.5, 4, "86% Cl 3p"], [13.2, 22.7, 2, "87% Cl 3p"], [13.6, 21.4, 2, "75% Cl 3p, 25% Ta 5d"], [13.9, 28.1, 4, "68% Cl 3p, 22% Ta 5d"], [14.5, 26.3, 2, "71% Cl 3p"], [15.3, 39.5, 2, "58% N 2p"], [17.8, 35.1, 2, "62% N 2p, 27% H 1s"], [24.7, 16.2, 6, "92% Cl 3s"], [25.4, 18.4, 2, "77% Cl 3s"], [27.2, 48.0, 2, "56% N 2s, 25% H 1s"], [48.0, 46.5, 6, "98% Ta 5p", "DFT's"], [82.5, 36.6, 2, "97% Ta 5s", "DFT's"], [393.0, 601.4, 2, "100% N 1s", "DFT's"]], "BEB_cross_section_Å²": {"12 eV": 0.265, "15 eV": 2.86, "20 eV": 8.04, "30 eV": 14.7, "50 eV": 19.8, "70 eV": 20.7, "100 eV": 19.9, "200 eV": 15.5, "500 eV": 8.93, "1000 eV": 5.37}, "its_peak": {"eV": 70, "Å²": 20.7}, "BEB_rate_coefficient_for_Maxwellian_electrons_m³_per_s": {"kT = 2 eV": 3.7e-16, "kT = 3 eV": 3.7e-15, "kT = 5 eV": 2.7e-14, "kT = 10 eV": 1.5e-13}, "agreement": "Its first level, at 10.96 eV, is 2% above ωB97M-V's vertical ionisation energy without its spin–orbit shift. Its peak is 16% above that on Hartree–Fock's levels, and its rate at kT = 3 eV is 46% above theirs."}, "in_ωB97M-V": {"dipole_moment_D": 2.26, "mean_polarisability_Å³": 16.4}, "atoms_in_ωB97X-D3(BJ)_Å": "Ta 0.000 0.000 0.000; Cl -1.668 -0.958 -1.236; Cl 1.632 -0.720 -1.485; Cl 0.570 2.194 -0.303; Cl -1.463 0.528 1.723; N 0.948 -1.064 1.327; H 0.652 -1.146 2.287; H 1.784 -1.591 1.122", "run_times": ["ωB97X-D3(BJ) relaxations of a neutral species, with its vibrations, and its single points in four functionals and with spin–orbit coupling, and its ions at that structure, its Hartree–Fock orbitals and its dipole in small fields, in PySCF (8 atoms): 862 s on 8 vCPUs (AMD EPYC).", "ωB97X-D3(BJ) single points of a neutral and its cation, with the neutral's Hartree–Fock orbitals and G0W0 levels, in PySCF (8 atoms): 90 s on 8 vCPUs (Intel Xeon)."]}